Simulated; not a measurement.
{"formula": "Al2Se3", "space_group": "Cc", "property": "point defect", "of": {"defect": "Al vacancy", "site": ["Al", "4a", 0, 0.0847, 0]}, "method": {"name": "r²SCAN+rVV10 supercell at one k-point, searched from several starting structures in PBEsol, corrected for its size, and set against HSE06's band edges", "program": "VASP 6.6.1, with our DFT code for the band edges and the permittivity, and pydefect 0.10.1 for the correction"}, "notes": ["Charges from +1 to −3 were calculated, in a supercell of 50 atoms whose images lie 10.8 Å apart. There, at one mean-value k-point, away from Γ, VASP relaxed 39 defect structures with PBEsol, and then, with r²SCAN+rVV10, the best at each charge that the defect held. A relaxation stops, often at its first step in the second functional, once it is predicted to gain under 4 meV more in the first or 8 meV in the second, and that gain is counted. One that runs out of steps may have up to 50 meV left. The size correction (after Kumagai and Oba) uses a static permittivity of 7.6 to 8.9 by axis. Of two sites it is on the one that is lowest at a charge of −3, by 0.03 eV in PBEsol. Its other charges were started only there, and on another site its levels may differ.", "The remaining notes are on the crystal's structure and ground state.", "A crystal with this formula and space group has been made, but this one began from another, predicted structure, and needn't have the same arrangement of atoms.", "The gap in r²SCAN+rVV10 is typically 20 to 30% too narrow, by our tests."], "caution": "Some of these results are doubtful; see the notes after them.", "structure": {"cell": {"a": 6.68, "b": 11.725, "c": 6.656, "beta": 108.64}, "sites": [["Al", "4a", 0, 0.0847, 0], ["Al", "4a", 0.0314, 0.2525, 0.5026], ["Se", "4a", 0.1352, 0.4152, 0.3644], ["Se", "4a", 0.1457, 0.2542, 0.8877], ["Se", "4a", 0.1586, 0.0792, 0.3837]], "relaxed_in": "r²SCAN+rVV10", "starting_structure": "a calculated one from the Alexandria database"}, "values": {"host_band_gap_eV": 2.97, "stable_charges": [1, -1, -2, -3], "further_charges_may_be_stable": true, "transition_levels": [{"charges": "+1/-1", "above_valence_band_eV": null, "below_conduction_band_eV": null}, {"charges": "-1/-2", "above_valence_band_eV": 1.81, "below_conduction_band_eV": 1.16}, {"charges": "-2/-3", "above_valence_band_eV": 2.24, "below_conduction_band_eV": 0.73}], "formation_energy_with_fermi_level_at_valence_band_top_eV": {"+1": null, "0": 2.07, "-1": 2.47, "-2": 4.28, "-3": 6.52}, "formation_energy_with_fermi_level_in_mid_gap_eV": 0.99, "growth_for_these_energies": {"favours_the_defect": "most", "chemical_potentials_from_elements_at_0_K_eV": {"Al": -2.48}, "in_equilibrium_with": ["elemental Se"]}, "opposite_growth": {"chemical_potentials_from_elements_at_0_K_eV": {"Al": 0.0}, "in_equilibrium_with": ["elemental Al"], "adds_to_formation_energy_eV": 2.48}, "unpaired_electrons": {"+1": 0, "-1": 0, "-2": 1, "-3": 0}, "capture_of_a_carrier": {"charge_before": -2, "captures": "hole", "zero_phonon_line_eV": 1.81, "relaxation_energy_eV": 0.89, "mean_phonon_energy_meV": 13, "huang_rhys_factor": 68.3, "classical_barrier_to_nonradiative_capture_eV": 0.23, "emission_peak_if_radiative_eV": 0.91, "emission_width_at_300_K_eV": 0.51}}, "ground_state": {"method": "r²SCAN+rVV10", "program": "our DFT code", "energy_above_hull_meV_per_atom": 5, "magnetic_order": "none"}, "notes_on_the_results": {"notes": ["Aligned by the mean electrostatic potential, HSE06's valence-band top lies 0.35 eV below r²SCAN+rVV10's, and its conduction-band bottom 0.14 eV above r²SCAN+rVV10's, whose gap is 2.48 eV with the supercell's settings. Unless it is said below, a deep level stays put while those edges move, so its depth changes by that edge's shift.", "It isn't clear whether one of its orbitals shifts with a band edge from r²SCAN to HSE06, which leaves its donor level (between 2.54 and 2.97 eV below the conduction-band bottom) unsettled.", "At a charge of −3, its 4 nearest Se (at first 2.31 to 2.44 Å away) move by up to 0.1 Å outwards and 0.1 Å inwards. At a charge of −2, with one unpaired electron and 90% of the atoms' spin on two Se, its 4 nearest Se (at first 2.31 to 2.44 Å away) move by up to 0.4 Å inwards. At a charge of −1, its 4 nearest Se (at first 2.31 to 2.44 Å away) move by up to 0.6 Å inwards, and two Se have formed a bond of 2.42 Å. At a charge of +1, one Se atom nearby moves 1.8 Å towards the site, and then has 2 Se at 2.41 to 2.67 Å and 1 Al at 2.64 Å.", "At a charge of −2 the defect can capture a hole from the valence-band top, which frees 1.81 eV. The atoms then move, by 5.5 amu^½ Å in mass-weighted distance, and give 0.89 eV to phonons, so the emission peaks at 0.91 eV. Of that relaxation, 0.13 eV is the correction for the cell's size, mostly for the ions' polarisation beyond it. The motion and its forces are only those within the cell. By the forces that set off that motion, the phonons' mean energy is 13 meV, and so the Huang–Rhys factor is 68. That makes the band 0.25 eV wide at half its height in the cold, and 0.51 eV at 300 K. The two states' parabolas cross 0.23 eV up, which is the classical barrier to capture without light. Any error in HSE06's gap passes into these energies. Stiff modes rule the phonons' mean energy, so the Huang–Rhys factor is a lower bound. In our tests in GaN, this method's emission peaks were 0.15 to 0.9 eV too low.", "At a charge of +1 at least one starting structure didn't settle, or rearranged the whole cell, and is left out. At a charge of −1 or above, the vacancy's holes can bond the anions around it in many ways. So further starting structures brought those anions together, or moved one towards the empty site. The most promising new structures, if any, were also relaxed in r²SCAN+rVV10, and count where it finds them clearly lower. A still lower one isn't ruled out.", "These numbers aren't settled, and are only for information. With the Fermi level at the valence-band top, the formation energy came out at 1.61 eV at a charge of +1. Counted from the valence-band top, the runs put the level (+1/−1) at 0.43 eV.", "With the Fermi level less than 0.83 eV below the conduction-band bottom its energy is below zero, so it would form until it had pushed the Fermi level back.", "The size correction reaches 2.5 eV, so the energy at a charge of −3 is less sure. Only the nearest neighbours are listed, so longer bonds may be left out. HSE06 often makes so wide a gap too narrow, by a few tenths of an eV or, in the widest, by over 2 eV, so levels may lie further from one edge or both than is given, and one just inside the true gap may be missed. The edges' error also passes into the formation energies of charged states, and of those with a shallow or localised carrier.", "The remaining notes are on the crystal's structure and ground state.", "The crystal lies 5 meV per atom above another structure of this formula, one built by analogy with a form of GaCrSe₃, in space group Pnma."], "on_the_method": {"known_error": "This sort of defect wasn't checked systematically, but donors' levels deeper than 0.1 eV were 0.4 eV from measured ones on average, and anion vacancies' 0.6 eV; formation energies were 0.5 eV off for Schottky and Frenkel pairs, nearly all in halides, and a like calculation of neutral oxygen vacancies was 0.8 eV off."}}, "run_times": {"this_property": ["Our DFT code, r²SCAN single point, 2 runs (10 atoms): 12 s (36 k-points) and 28 s (180 k-points) on 4 vCPUs (AMD EPYC).", "Our DFT code, r²SCAN single point with band energies (10 atoms, 36 k-points, bands at 97 k-points): 10 s on 16 vCPUs (AMD EPYC).", "Our DFT code, r²SCAN single point with band energies, 2 runs (10 atoms): 12 s (36 k-points, bands at 11 k-points) and 21 s (80 k-points, bands at 4 k-points) on 4 vCPUs.", "Our DFT code, HSE06 single point (10 atoms, 36 k-points): 47 s on 16 vCPUs (Intel Xeon).", "Our DFT code, r²SCAN DFPT Γ-point phonons, permittivity and Born charges with their ground state (10 atoms, 4×4×4 k-mesh, further k-points of its own for the field's response): 72 s on 16 vCPUs (Intel Xeon).", "pydefect, finite-size charge corrections, 42 runs: 2 to 4 s each on 4 vCPUs, summing to 1.7 min.", "Its runs, timed or not, include those on the perfect crystal, and any on an element, but not those behind its hull of competing phases."]}}